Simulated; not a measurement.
{"formula": "Bi2OS2", "space_group": "P4/nmm", "property": "band gap", "method": {"name": "HSE06, without phonons or spin–orbit coupling, but for the values that name the coupling", "program": "dft", "known_error": "In our tests on 56 compounds of Tl, Pb or Bi, HSE06 without spin–orbit coupling missed the measured gap by 0.5 eV on average, and was usually too wide."}, "notes": ["HSE06's band edges were sought on its k-mesh, at points where the ground state's bands lie at or near their edges, and where its own levels pointed to a narrower gap. So a place that symmetry doesn't fix is usually taken from those bands, and is only rough.", "The change that spin–orbit coupling makes to the gap is from HSE06 made self-consistent with it.", "The gap with the coupling is the one to compare with measurement.", "In our tests on 16 gaps under 4 eV, HSE06 with the coupling was 0.2 eV narrower than measured on average, and it can be 1 eV narrower in an ionic crystal.", "Coordinates of k are in the reciprocal axes of the conventional cell.", "The remaining notes are on the crystal's structure and ground state.", "The ground state's two gaps alone don't show whether spin–orbit coupling has inverted the bands."], "structure": {"origin_choice": 2, "cell": {"a": 3.948, "c": 13.913}, "sites": [["Bi", "2c", 0.25, 0.25, 0.0898], ["Bi", "2c", 0.25, 0.25, 0.6331], ["O", "2a", 0.75, 0.25, 0], ["S", "2c", 0.25, 0.25, 0.3924], ["S", "2c", 0.25, 0.25, 0.8129]], "relaxed_in": "r²SCAN+rVV10", "starting_structure": "a calculated one from the Materials Project"}, "values": {"band_gap_eV": 1.28, "gap_type": "direct", "valence_top_at": "near k = (0.47, 0, 0.02)", "conduction_bottom_at": "near k = (0.47, 0, 0.02)", "least_direct_gap_eV": 1.28, "band_gap_with_spin_orbit_eV": 0.65, "least_direct_gap_with_spin_orbit_eV": 0.65}, "measured": ["Measured: band gap 0.99 eV (tetragonal layered, CeOBiS2 type, powder, diffuse reflectance).", "Measured: optical gap 0.99 eV (from a Tauc plot that assumes a direct transition, at an unstated temperature, by diffuse reflectance, on a powder)."], "ground_state": {"method": "r²SCAN+rVV10", "program": "dft", "energy_above_hull_meV_per_atom": 0, "band_gap_eV": 1.08, "band_gap_with_spin_orbit_eV": 0.49, "magnetic_order": "none"}, "run_times": {"this_property": ["HSE06 single point with band energies, 2 runs (10 atoms, bands at 2 k-points): 33 s (50 k-points) and 62 s (98 k-points) on 16 vCPUs (Intel Xeon).", "HSE06+SOC single point with band energies (10 atoms, 50 k-points, bands at 2 k-points): 3.9 min on 16 vCPUs (Intel Xeon).", "Together these used 88 vCPU-minutes."]}}